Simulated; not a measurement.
{"formula": "Co2Ge3Te3", "space_group": "R-3", "property": "point defect", "of": {"defect": "I on Te's site", "site": ["Te", "18f", 0.018, 0.1791, 0.3344]}, "method": {"name": "HSE06 supercell at one k-point, with the atoms held where r²SCAN left them after a search in PBEsol, and corrected for its size", "program": "VASP 6.6.1, with our DFT code for the band gap and the permittivities, and pydefect 0.10.1 for the correction", "known_error": "Twenty donors' levels were 0.13 eV from measured ones on average, but the eight deeper than 0.1 eV were 0.3 off and the worst 1.2."}, "notes": ["Only the nearest neighbours are listed, so longer bonds may be left out.", "HSE06 may make the gap of a non-magnetic compound of Co far too wide, as it does pyrite's by over 1 eV, so levels may lie nearer one edge or both than is given."], "caution": "Some of these results are doubtful; see the notes after them.", "structure": {"cell": {"a": 12.328, "c": 15.104}, "sites": [["Co", "6c", 0, 0, 0.2444], ["Co", "18f", 0.0013, 0.499, 0.2472], ["Ge", "18f", 0.0052, 0.8407, 0.1609], ["Ge", "18f", 0.0509, 0.782, 0.4488], ["Te", "18f", 0.018, 0.1791, 0.3344], ["Te", "18f", 0.0545, 0.601, 0.6014]], "relaxed_in": "r²SCAN", "starting_structure": "a calculated one from the Materials Project"}, "values": {"host_band_gap_eV": 1.1}, "ground_state": {"method": "r²SCAN", "program": "our DFT code", "energy_above_hull_meV_per_atom": 0, "magnetic_order": "none"}, "notes_on_the_results": {"notes": ["Charges from +1 to −1 were calculated, in a supercell of 64 atoms whose images lie 12.3 Å apart. There, at one mean-value k-point, away from Γ, VASP relaxed eleven defect structures with PBEsol, and then, with r²SCAN, the best at each charge that the defect held. A relaxation stops, often at its first step in the second functional, once it is predicted to gain under 4 meV more in the first or 8 meV in the second, and that gain is counted. One that runs out of steps may have up to 50 meV left. The size correction (after Kumagai and Oba) uses a static permittivity of 30. Of two sites it is on the one that is lowest at a charge of +1, by 0.02 eV in PBEsol. Its other charges were started only there, and on another site its levels may differ.", "VASP then ran HSE06 on two of the defect's structures and on the perfect cell, with the atoms held. Those are the states that were stable in r²SCAN or might become so, and the hybrid hasn't tested any other charge. The valence-band top is the perfect cell's highest level, moved by r²SCAN's step from its k-point to the true top, and the gap of 1.1 eV is HSE06's by our DFT code. These values leave out spin–orbit coupling, which narrows the ground state's gap by 0.02 eV.", "In a hybrid, at least one of this crystal's defects came out stable throughout the gap with its spin spread over many atoms. So the host's own atoms probably take moments in any cell that has spin, which then lies far too low beside those that were run without it. No charge or level here is settled.", "A carrier that is widely spread in r²SCAN isn't shown to be localised in the hybrid. In so small a cell its exchange with itself and the size correction then make its level too deep, so that isn't settled.", "As the Fermi level rises through the gap, the defect's charge seems to go from +1 to 0. (+1/0) isn't settled, and came out 0.69 eV above the valence-band top and 0.41 eV below the conduction-band bottom. No negative state was found to be stable in the gap.", "Counting from the valence-band top, the study from r²SCAN's energies, in the same gap, has (+1/0) shallow, about 0.016 eV from the conduction-band bottom by a hydrogen-like model.", "At a charge of +1, it has 2 Co at 2.51 to 2.55 Å and 1 Ge at 2.87 Å, where Te had 2 Co at 2.51 to 2.55 Å and 2 Ge at 2.75 to 2.93 Å (of which 1 Ge is now 3.20 Å away). At a charge of 0, with one unpaired electron and 61% of the atoms' spin on four Co, it has 2 Co at 2.51 to 2.56 Å and 1 Ge at 2.87 Å, where Te had 2 Co at 2.51 to 2.55 Å and 2 Ge at 2.75 to 2.93 Å (of which 1 Ge is now 3.21 Å away).", "At a charge of −1 the extra electrons spread widely from each of the search's usual starting structures that settled in PBEsol, whose conduction band lies too low. So four distorted starting structures were relaxed again at a k-point where that band lies 0.10 eV higher. None gave a settled structure with those electrons localised in the gap. A DX centre isn't ruled out.", "The remaining notes are on the crystal's structure and ground state.", "Without spin–orbit coupling, a narrow gap in r²SCAN of a compound of Sb, Te, Hg or Tl can be too wide as well as too narrow."]}, "run_times": {"this_property": ["Our DFT code, HSE06 single point with band energies (32 atoms, 3×3×3 k-mesh, bands at 4 k-points): 8.6 min on 32 vCPUs (AMD EPYC).", "Our DFT code, HSE06 single point (32 atoms, 3×3×3 k-mesh): 4.8 min on 32 vCPUs (AMD EPYC).", "Our DFT code, r²SCAN single point with band energies (32 atoms, 32 k-points, bands at 4 k-points): 13 s on 16 vCPUs (AMD EPYC).", "Our DFT code, r²SCAN DFPT Γ-point phonons, permittivity and Born charges with their ground state (32 atoms, 54 k-points, further k-points of its own for the field's response): 16 min on 16 vCPUs (AMD EPYC).", "pydefect, finite-size charge corrections, 11 runs: 2 to 3 s each on 4 vCPUs (AMD EPYC), summing to 25 s.", "Its runs, timed or not, include those on the perfect crystal, and the semilocal search for the defect's structures."]}}